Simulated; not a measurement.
{"step": "HfCp2Cl* → HfCp2* + Cl*", "abbreviations": {"Cp": "cyclopentadienyl, C5H5"}, "face": "HfN(100)", "about": "Part of a network of reactions for the thermal atomic layer deposition of HfN on itself. The slab was cut from the crystal at rev-vdW-DF2's lattice (a = 4.529 Å), and is 6.9 Å thick, with its lowest 50% of atoms held and Hf and N outermost. In rev-vdW-DF2 it had the lowest surface energy of 6 endings with the film's own formula, of 6 low-index faces that aren't polar, each in its smallest cell. In rev-vdW-DF2's tests of this slab with Cl, CO and an adatom, a finer k-mesh than the energies' moved an energy of adsorption by up to 0.02 eV (1.1%), a wider cell (where the site was the same) by 0.01 eV (0.6%), and more held layers by 0.07 eV (3.0%), where the percentages are of those energies' mean size. Its low work function can bring the program's warning of density in the vacuum, but 7.5 Å more vacuum moved the energies of NH₃, NH₂ and Br by at most 0.001 eV (0.1% of their binding). Vibrations are taken on a rigid slab, so by the reduced mass the stretch of a bond to one of its N, other than H's, can be a quarter or more too low.", "method": "Plane-wave PAW DFT in our DFT code. rev-vdW-DF2 made the structures and vibrations, from starts that learned potentials proposed, and r²SCAN+rVV10, optB88-vdW and RPBE are single points on those structures. optB88-vdW is close kin to rev-vdW-DF2, so their agreement shows little, and RPBE has no dispersion, so it binds large fragments too weakly. A star marks what is adsorbed. Each fragment is alone in its cell on a clean face, where a film that grows is crowded and rough. Energies are electronic, with no zero-point energy unless they say so. The slab is Hf60N60, with its lowest 60 atoms held, in a cell of 1.54 nm² by 27.5 Å, with a dipole correction. Its k-mesh is 2×2 shifted for structures and 3×3 shifted for energies, which are extrapolated from a Gaussian smearing of 0.2 eV. Each energy had a search for lower electronic states. rev-vdW-DF2's also tested for a magnet, and the other methods have spin only where it found one. Wavenumbers are with the slab held still, so by the reduced mass the stretch of a bond to one of its atoms is too low, by up to about half where that atom is much the lighter. Reactants and products are each at their lowest found, and apart, from runs that aren't among those timed here. Atoms count as bonded within 1.22 times the sum of their covalent radii plus 0.1 Å, and hollows of different stacking aren't told apart.", "search": "The learned potential PET-MAD began 18 scans and 40 guesses with the bonds half made, and refined the lowest, which it also tried at 24 other places. Another learned potential climbed from 32 copies of the lowest tops. A second search began from a low pose of HfCp2Cl* that DFT had relaxed, and DFT also tried pulling that apart. DFT tried 2 of the lowest paths, and a lower one may exist. Moves between sites and conformers are taken to be faster than the step. One calculator jumped between all these structures, which is the likely cause of any warning on its trajectory's energy.", "known_errors": ["Against 15 barriers of small molecules on Ru, Rh, Ir and NiAl, derived from measurements (three are those of functionals that match molecular beams, one of them RPBE), the mean absolute error was 0.41 eV (46% of the mean size) in rev-vdW-DF2, 0.50 (55%) in r²SCAN+rVV10, 0.35 (39%) in optB88-vdW and 0.16 (18%) in RPBE. On average rev-vdW-DF2 put the 7 from the gas 0.56 eV (77%) too low, the 5 splittings on the surface 0.29 eV (31%) too low and the 3 recombinations 0.28 eV (22%) too high. In rev-vdW-DF2, 29 differences between them of over 0.2 eV (0.87 on average) were 58% off, and 86% had the right sign. So rev-vdW-DF2 missed our pass mark (0.2 eV and 25%, with differences under 50% off and 85% right in sign). RPBE met it. Trends between faces are barely tested. No measured case had a halogen, a precursor or a large ligand, or was on Mo or a silicide.", "In all 26 whole reactions that were checked against tabulated enthalpies (of metal halides, carbonyls and RuO₄), all four methods put the way from the gaseous precursor to the film too far uphill, by a mean 1.6 to 1.9 eV a molecule (47% to 57% of the mean size). Their spread doesn't show this error, and how it's shared among the steps is unknown.", "A random 162 steps were searched again on PET-MAD alone, about three times as hard and from another seed. In rev-vdW-DF2 its top was over 0.1 eV lower (about 14% of a typical barrier) in 24, and that much higher in 11. Only 10 of the lower ones were converged saddles that lead to the products, and those were at most 0.5 eV lower.", "As a test of the program alone, VASP made r²SCAN+rVV10 single points on the same structures for 1099 steps of smaller fragments without spin. Its barriers differed from our DFT code's by a mean 0.004 eV (0.6% of their mean size), and by at most 0.03."], "outcome": "The top is a saddle that was converged on DFT's forces, with a negative curvature along its mode. DFT relaxations from its two sides gave the structures before and after it. Those could stop at 0.05 eV/Å, so either may be a shelf and no true minimum.", "top_above_the_reactants_eV": {"rev-vdW-DF2": 0.55, "r²SCAN+rVV10": 0.52, "optB88-vdW": 0.49, "RPBE": 0.49, "range": "0.06 eV, 12% of their mean size (0.06 eV without RPBE)"}, "reaction_energy_eV": {"rev-vdW-DF2": 0.11, "r²SCAN+rVV10": 0.07, "optB88-vdW": 0.1, "RPBE": -0.35, "range": "0.46 eV, 292% of their mean size (0.04 eV without RPBE)", "signs": "differ, but only by RPBE's"}, "rates": {"about": "By transition-state theory, at kT/h over the highest in free energy of the top and the two sides, with no tunnelling, diffusion or count of equivalent paths. Where two fragments meet, a constant is per site, and is to be multiplied by both coverages. The adsorbate's atoms vibrate harmonically on a rigid slab, with imaginary modes and those under 50 cm⁻¹ raised to that, which understates the entropy of what is loosely bound.", "°C": [200, 300, 400], "forward": {"rev-vdW-DF2_zero_point_change_to_the_top_eV": 0.02, "rev-vdW-DF2_prefactor_over_the_top_at_300_°C_per_s": "4.4e+12", "log10_rate_constant_per_s": {"rev-vdW-DF2": [6.6, 7.6, 8.4], "r²SCAN+rVV10": [6.9, 7.9, 8.6], "optB88-vdW": [7.2, 8.2, 8.8], "RPBE": [7.3, 8.2, 8.9], "range": [0.7, 0.6, 0.5], "range_without_RPBE": [0.6, 0.6, 0.4]}}, "backward": {"rev-vdW-DF2_zero_point_change_to_the_top_eV": -0.09, "rev-vdW-DF2_prefactor_over_the_top_at_300_°C_per_s": "1.1e+12", "log10_rate_constant_per_s": {"rev-vdW-DF2": [8.2, 8.9, 9.4], "r²SCAN+rVV10": [8.2, 8.9, 9.4], "optB88-vdW": [8.7, 9.3, 9.8], "RPBE": [4.1, 5.5, 6.5], "range": [4.6, 3.8, 3.3], "range_without_RPBE": [0.5, 0.4, 0.4]}}}, "in_rev-vdW-DF2": {"apart": {"HfCp2Cl*": "Hf to 4 Hf and 1 N; C to 1 Hf (×3); Cl to 1 Hf", "HfCp2*": "Hf to 4 Hf and 1 N; C to 1 Hf (×2); H to 1 Hf (×2)", "Cl*": "Cl to 1 Hf"}, "along_the_path": {"before": {"eV_against_the_top_on_the_structures_mesh": -0.56, "parting_Hf1–Cl22_Å": 2.54, "bonded": "Hf to 4 Hf and 1 N; C to 1 Hf (×3); Cl to 1 Hf"}, "top": {"eV_against_the_top_on_the_structures_mesh": 0.0, "parting_Hf1–Cl22_Å": 3.31, "bonded": "Hf to 4 Hf and 1 N; C to 1 Hf (×4); Cl to 2 Hf"}, "after": {"eV_against_the_top_on_the_structures_mesh": -0.35, "parting_Hf1–Cl22_Å": 5.1, "bonded": "Hf to 4 Hf and 1 N; C to 1 Hf (×4); Cl to 1 Hf"}}, "at_the_top": {"bonds_to_the_slab_Å": {"Hf1–N(s)": [2.16], "Hf1–Hf(s)": [3.03, 3.12, 3.15, 3.27], "C8–Hf(s)": [2.71], "C14–Hf(s)": [2.85], "C16–Hf(s)": [2.38], "C18–Hf(s)": [2.83], "Cl22–Hf(s)": [2.66, 3.05]}, "own_bonds_Å": {"Hf1–C2": 2.49, "Hf1–C4": 2.51, "C2–C4": 1.43, "Hf1–C6": 2.51, "C4–C6": 1.42, "Hf1–C8": 2.48, "C6–C8": 1.44, "Hf1–C10": 2.46, "C2–C10": 1.42, "C8–C10": 1.44, "C12–C14": 1.41, "Hf1–C16": 2.54, "C14–C16": 1.49, "Hf1–H17": 2.11, "C16–H17": 1.17, "C16–C18": 1.49, "C12–C20": 1.42, "C18–C20": 1.41}, "bader_charge_e": -1.17, "bader_charges_e": {"Hf1": 1.28, "C2": -0.15, "C4": -0.15, "C6": -0.15, "C8": -0.32, "C10": -0.15, "C12": -0.12, "C14": -0.18, "C16": -0.43, "C18": -0.19, "C20": -0.11, "Cl22": -0.74}, "work_function_eV": {"clean": 2.87, "with_it": 3.18}, "d_band_centre_of_the_bonded_atoms_when_clean_eV": 1.44, "largest_move_of_a_slab_atom_Å": 0.22, "wavenumbers_cm-1": "78i 51 68 78 85 92 114 128 138 153 163 184 200 220 240 265 295 300 567 576 587 616 692 696 734 750 752 774 794 798 799 815 836 852 869 876 905 959 979 1023 1031 1036 1045 1051 1089 1119 1150 1222 1232 1323 1347 1356 1367 1391 1397 1405 2235 2949 3072 3077 3087 3100 3124 3134 3143 3155", "structure_Å": "Hf1 0.00 0.00 2.11; C2 1.17 0.05 4.30; H3 1.00 0.91 4.95; C4 0.40 -1.16 4.29; H5 -0.45 -1.38 4.94; C6 0.92 -2.01 3.29; H7 0.59 -3.02 3.06; C8 2.02 -1.33 2.66; H9 2.83 -1.84 2.12; C10 2.15 -0.04 3.29; H11 2.91 0.70 3.07; C12 -4.48 1.75 2.61; H13 -5.54 1.60 2.82; C14 -3.53 0.73 2.40; H15 -3.71 -0.34 2.57; C16 -2.17 1.31 2.34; H17 -1.50 0.95 3.23; C18 -2.42 2.77 2.41; H19 -1.62 3.49 2.60; C20 -3.80 3.00 2.61; H21 -4.25 3.97 2.82; Cl22 0.99 3.15 2.37; Hf(s) -1.87 1.10 -0.01; Hf(s) 1.32 1.92 0.03; Hf(s) -1.07 -2.07 -0.01; Hf(s) 2.10 -1.27 -0.05; N(s) 0.12 -0.07 -0.05; Hf(s) -4.89 0.32 -0.06; Hf(s) -2.60 4.14 -0.06; Hf(s) 0.54 4.93 -0.07"}}, "notes": ["Whatever has over nine atoms other than H is in a wider cell than the rest. Each energy is taken against its own cell's clean slab."], "run_times": ["a search for a fragment's poses with the learned potential PET-MAD (142 atoms): 1,397 s on 16 vCPUs (Intel Xeon).", "a search for a step's saddles with the learned potential PET-MAD, 2 runs (142 atoms): 2,447 to 3,251 s each on 16 vCPUs (Intel Xeon).", "rev-vdW-DF2 search for a saddle and its ends in our DFT code, with the learned potential PET-MAD choosing the steps, 3 runs (142 atoms): 2,808 to 10,706 s each on 16 vCPUs (AMD EPYC, Intel Xeon).", "rev-vdW-DF2 relaxation of a slab in our DFT code (120 atoms): 125 s on 16 vCPUs (AMD EPYC).", "a run of our DFT code that needed more memory, 2 runs (120 to 142 atoms): 345 to 766 s each on 16 vCPUs (AMD EPYC, Intel Xeon).", "rev-vdW-DF2 single point on a slab in our DFT code, with a search for lower electronic states, 2 runs (120 to 142 atoms): 828 to 1,102 s each on 32 vCPUs (Intel Xeon).", "r²SCAN+rVV10 single point on a slab in our DFT code, with a search for lower electronic states, 2 runs (120 to 142 atoms): 734 to 994 s each on 16 vCPUs (Intel Xeon).", "optB88-vdW single point on a slab in our DFT code, with a search for lower electronic states, 2 runs (120 to 142 atoms): 289 to 323 s each on 16 vCPUs (Intel Xeon).", "RPBE single point on a slab in our DFT code, with a search for lower electronic states, 2 runs (120 to 142 atoms): 226 to 237 s each on 16 vCPUs (Intel Xeon).", "rev-vdW-DF2 single point on a slab in our DFT code, with a search for lower electronic states (120 atoms): 122 s on 16 vCPUs (AMD EPYC).", "searches for saddles and their ends with a learned potential, and not DFT (142 atoms): 24 s on one shared H100.", "rev-vdW-DF2 force constants of an adsorbate by finite differences in our DFT code, 4 runs (142 atoms): 1,604 to 3,876 s each on 16 vCPUs (AMD EPYC, Intel Xeon)."]}